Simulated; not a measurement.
{"title": "Ge₂H₆(g) → GeH₃* + GeH₃*, at two bonded surface atoms (bare Ge and bare Ge) on otherwise H-covered Si(110)", "sort": "dissociative adsorption", "process": "epitaxy on Si from the vapour, or its doping, pretreatment or contamination", "equation": "Ge₂H₆(g) → GeH₃* + GeH₃*", "surface": "H-covered Si(110): unreconstructed. Each dangling bond bears H, except at the reacting site. The site is two bonded surface atoms (Ge and Ge), which are bare. What it costs to uncover a site isn't counted. In the equation, * marks a group on the surface.", "molecules": ["digermane"], "series": [{"series": "dissociative adsorption, as the site's atoms change (reaction: Ge₂H₆(g) → GeH₃* + GeH₃*; crystal: Si; face: (110); cover of the other sites: H; site: two bonded surface atoms)", "what_changes": "the site's atoms", "here": "at two bonded surface atoms (bare Ge and bare Ge)"}, {"series": "dissociative adsorption, as the face changes (reaction: Ge₂H₆(g) → GeH₃* + GeH₃*; crystal: Si; cover of the other sites: H; site's atoms: Ge and Ge)", "what_changes": "the face", "here": "(110), at two bonded surface atoms (bare Ge and bare Ge)"}, {"series": "dissociative adsorption, as the reaction changes (crystal: Si; face: (110); cover of the other sites: H; at two bonded surface atoms (bare Ge and bare Ge))", "what_changes": "the reaction", "here": "Ge₂H₆(g) → GeH₃* + GeH₃*"}], "method": {"slab": "The slab has 5 atomic layers, and was built at the bulk's r²SCAN+rVV10 lattice constants. Its lowest layer is held, as is the underside's ending of H. The top's reconstruction and cover were chosen, and weren't tested against others. For this record DFT relaxed all but the 24 held atoms of the slab's 82 (Ge₂Si₅₈H₂₂), in a periodic cell of 11.53 by 10.87 Å at 90° (1.25 nm²) that is 27.5 Å high.", "dft": "Plane-wave PAW DFT in our DFT code, with a cutoff of 510 eV (around which the plane waves fade out), a 2×2 mesh of k-points shifted from Γ by 0.5 and 0.5 of a step, Gaussian smearing of 0.02 eV and a dipole correction. Each gas is one molecule in a box, at the same cutoff. Structures were converged on r²SCAN+rVV10's own forces, to 0.03 eV/Å unless a doubt says otherwise, by our optimiser, in which a learned potential only chooses the next point. Each energy is then a single point with a search for lower electronic states, magnetic ones included. The values in HSE06-D3(BJ), rev-vdW-DF2 and RPBE are such single points on r²SCAN+rVV10's structures, and not those methods' own minima or saddles. RPBE has no dispersion term, so can put a state that dispersion binds, as it does a large adsorbed molecule, far too high.", "search": "Paths were searched with the potential PET-MAD (PET-MAD-S 1.6, learned from r²SCAN without spin), with D3(BJ) added. From 2 choices of reacting atoms it relaxed 103 poses with the bonds half made, tried to climb from 14 of them to saddles, and drove the bonds from 26 other starts, and found 23 paths, repeats included. 2 of the lowest paths were then tried in DFT. The record gives one that runs downhill from the gas if there is one, and otherwise the lowest, preferring those without side reactions. Each saddle has a negative curvature in DFT, and was followed down on both sides. A lower path, or another reaction altogether, may exist. Any barrier between the gas and the path's start wasn't searched for in DFT.", "clusters": "A value “on a cluster” is the slab's in HSE06-D3(BJ), plus the named method's less HSE06-D3(BJ)'s on H18Ge4Si4, which is cut from each structure around the reacting atoms, with H on its 10 cut bonds. A gas is its own cluster. Those runs are our DFT code's, all-electron and scalar-relativistic, with the functionals in x2c-TZVPPall with added diffuse functions, and with no counterpoise correction. CCSD(T) is on restricted Hartree–Fock orbitals, with a frozen core and frozen natural orbitals, in x2c-TZVPPall, and MP2 adds the step to x2c-QZVPPall with diffuse functions, without extrapolating. Whatever the cluster leaves out, such as most of a molecule's binding by dispersion, stays the hybrid's. As a test of the cut, the change from r²SCAN+rVV10 to HSE06-D3(BJ) in the barrier differs by 0.01 eV between cluster and slab, or 1% of that value.", "zero_point_terms": "They are harmonic, from the vibrations of 16 atoms at and around the reacting bonds, with all the others held. Each is for r²SCAN+rVV10's own states, and needn't suit a method whose value is between others.", "warnings": "The optimiser's points go through the program's interface for dynamics, which can warn of a trajectory's energy whenever the search jumps to an unrelated structure. A real change of electronic state at a given structure shows against its single point, and is then listed as a doubt."}, "known_errors": ["This sort of step missed our check against measurements. Against 3 measured activation energies of hydrides' and HCl's sticking on Si(001) and Ge(001), with zero-point terms added and the lowest of our mechanisms for each, r²SCAN+rVV10 was off by 0.33 eV on average (98% of their mean size), and too low in each. On the same structures the error was 0.26 eV (77%) in HSE06-D3(BJ), 0.21 eV (62%) in rev-vdW-DF2, 0.19 eV (57%) in RPBE. An apparent activation energy of sticking is only a rough measure of the saddle's energy from the gas.", "In 94 random steps of this kind, a second search with two to four times the tries found a path more than 0.1 eV lower, or one with no barrier, in 6, where barriers averaged 1.0 eV. Six slower ones hadn't ended, and neither search can find a mechanism that wasn't among its routes.", "On our structures, mostly of non-metals, VASP's single points repeated 133 of r²SCAN+rVV10's barriers to 0.008 eV on average (1% of their mean size), and 159 reaction energies to 0.012 eV (1%). A finer k-mesh moved such values by under 0.01 eV on average (under 1%), and by 0.17 eV at most.", "Energies are electronic ones, extrapolated to no smearing, with no zero-point, thermal or entropy terms and no spin–orbit coupling. They hold for this slab and coverage, and the slab's size wasn't varied for this case."], "doubts": ["Some of these results are doubtful; see the notes after them."], "reacting_bonds": {"site_and_mechanism": "GeH₃ goes to a surface Ge atom and GeH₃ to the other", "bonds_to_form": ["Ge83–Ge5", "Ge84–Ge2"], "bonds_to_break": ["Ge83–Ge84"]}, "outcome": "One saddle was found on the path.", "values": [{"quantity": "barrier", "definition": "The energy of the saddle less that of the path's start.", "eV": {"r²SCAN+rVV10": 0.75, "CCSD(T) on a cluster": 0.86, "HSE06-D3(BJ)": 0.75, "rev-vdW-DF2": 0.74, "RPBE": 0.84, "ωB97M-V on a cluster": 0.89}, "agreement": "The slab's 3 methods with dispersion span 0.01 eV, or 1% of r²SCAN+rVV10's value.", "zero_point_term_to_add_eV": {"r²SCAN+rVV10": -0.06}}, {"quantity": "saddle's energy from the gas", "definition": "The energy of the saddle less that of the reactants apart. It's negative where the saddle lies below the gas's level.", "eV": {"r²SCAN+rVV10": 0.29, "CCSD(T) on a cluster": 0.37, "HSE06-D3(BJ)": 0.13, "rev-vdW-DF2": 0.33, "RPBE": 1.06, "ωB97M-V on a cluster": 0.35}, "agreement": "The slab's 3 methods with dispersion agree on the sign, and span 0.20 eV, or 69% of r²SCAN+rVV10's value. RPBE, without dispersion, has the same sign as r²SCAN+rVV10.", "zero_point_term_to_add_eV": {"r²SCAN+rVV10": -0.05}}, {"quantity": "reverse barrier, with further reactions", "definition": "The energy of the saddle less that of the path's end. It isn't that of the equation as written, since other bonds have changed too (in the path's end, Ge5–H90 formed).", "eV": {"r²SCAN+rVV10": 0.82, "CCSD(T) on a cluster": 1.09, "HSE06-D3(BJ)": 0.91, "rev-vdW-DF2": 0.73, "RPBE": 0.6, "ωB97M-V on a cluster": 1.1}, "agreement": "The slab's 3 methods with dispersion span 0.18 eV, or 22% of r²SCAN+rVV10's value.", "zero_point_term_to_add_eV": {"r²SCAN+rVV10": -0.03}}, {"quantity": "largest rise", "definition": "Each method's own largest rise from one state to a later one, between the reactants and the products, among the states that it calculated. In r²SCAN+rVV10 it's from the path's start to the saddle.", "eV": {"r²SCAN+rVV10": 0.75, "CCSD(T) on a cluster": 0.86, "HSE06-D3(BJ)": 0.75, "rev-vdW-DF2": 0.74, "RPBE": 1.06, "ωB97M-V on a cluster": 0.89}, "agreement": "The slab's 3 methods with dispersion span 0.01 eV, or 1% of r²SCAN+rVV10's value.", "zero_point_term_to_add_eV": {"r²SCAN+rVV10": -0.06}}, {"quantity": "adsorption energy", "definition": "The energy of the path's start less that of the reactants apart. It's negative where the gas binds, before it reacts. Only places near the reacting sites were searched.", "eV": {"r²SCAN+rVV10": -0.46, "CCSD(T) on a cluster": -0.49, "HSE06-D3(BJ)": -0.62, "rev-vdW-DF2": -0.42, "RPBE": 0.22, "ωB97M-V on a cluster": -0.54}, "agreement": "The slab's 3 methods with dispersion agree on the sign, and span 0.20 eV, or 43% of r²SCAN+rVV10's value. RPBE, without dispersion, has the opposite sign to r²SCAN+rVV10.", "zero_point_term_to_add_eV": {"r²SCAN+rVV10": 0.01}}, {"quantity": "reaction energy, with further reactions", "definition": "The energy of the path's end less that of the reactants apart. It's negative where the step releases energy. The product is the minimum in which this path ends, and may not be the lowest. It isn't that of the equation as written, since other bonds have changed too (in the path's end, Ge5–H90 formed).", "eV": {"r²SCAN+rVV10": -0.53, "CCSD(T) on a cluster": -0.71, "HSE06-D3(BJ)": -0.78, "rev-vdW-DF2": -0.41, "RPBE": 0.46, "ωB97M-V on a cluster": -0.75}, "agreement": "The slab's 3 methods with dispersion agree on the sign, and span 0.37 eV, or 70% of r²SCAN+rVV10's value. RPBE, without dispersion, has the opposite sign to r²SCAN+rVV10.", "zero_point_term_to_add_eV": {"r²SCAN+rVV10": -0.02}}, {"quantity": "reaction energy to the lowest product found", "definition": "The same equation's energy, to the lowest product of a separate search over sites and conformers, which a learned potential proposed and DFT relaxed. No path to that product was calculated. This case's series take this value. Its route or site, before it relaxed: GeH₃ goes to a surface Ge atom and GeH₃ to the other. In it Ge2 is bonded to Si4, Si14, Ge5 and Ge84; Ge5 is bonded to Si3, Si17, Ge2 and Ge83; Ge83 is bonded to H88, H90, H89 and Ge5; Ge84 is bonded to H86, H85, H87 and Ge2.", "eV": {"r²SCAN+rVV10": -2.09, "HSE06-D3(BJ)": -2.31, "rev-vdW-DF2": -1.77, "RPBE": -0.9}, "agreement": "The slab's 3 methods with dispersion agree on the sign, and span 0.54 eV, or 26% of r²SCAN+rVV10's value. RPBE, without dispersion, has the same sign as r²SCAN+rVV10."}], "rate_constants": {"about": "log₁₀ of rates in s⁻¹ over one saddle at one site, by harmonic transition-state theory. Each takes its method's energies, and r²SCAN+rVV10's quantum vibrations of the atoms that the zero-point terms cover, with those under 50 cm⁻¹ raised to that. The spread is that of the methods with dispersion. It isn't the whole error, since tunnelling, other paths, anharmonic motion and the other atoms' entropy are left out. None is given where a barrier is too low for the theory, or from a molecule that the method binds by under 3kT. They haven't been checked against measurements, and aren't rates of growth or etching.", "tables": [{"of": "From the gas over the saddle. It's for a free site and an ideal gas at 1 Torr, and holds while adsorbed molecules mostly desorb again. None is given where they would mostly fill the site.", "rates": [{"celsius": 400, "log10_per_second": {"r²SCAN+rVV10": -0.8, "CCSD(T) on a cluster": -1.4, "HSE06-D3(BJ)": 0.4, "rev-vdW-DF2": -1.1, "RPBE": -6.6, "ωB97M-V on a cluster": -1.3}, "spread_in_decades": 1.8}, {"celsius": 600, "log10_per_second": {"r²SCAN+rVV10": -0.2, "CCSD(T) on a cluster": -0.7, "HSE06-D3(BJ)": 0.7, "rev-vdW-DF2": -0.4, "RPBE": -4.7, "ωB97M-V on a cluster": -0.6}, "spread_in_decades": 1.4}, {"celsius": 800, "log10_per_second": {"r²SCAN+rVV10": 0.2, "CCSD(T) on a cluster": -0.2, "HSE06-D3(BJ)": 1.0, "rev-vdW-DF2": 0.0, "RPBE": -3.4, "ωB97M-V on a cluster": -0.1}, "spread_in_decades": 1.2}, {"celsius": 1000, "log10_per_second": {"r²SCAN+rVV10": 0.6, "CCSD(T) on a cluster": 0.2, "HSE06-D3(BJ)": 1.2, "rev-vdW-DF2": 0.4, "RPBE": -2.5, "ωB97M-V on a cluster": 0.3}, "spread_in_decades": 1.0}]}, {"of": "From the path's start over the saddle. The molecule can desorb instead, so this doesn't rank gases by how readily they react.", "rates": [{"celsius": 400, "log10_per_second": {"r²SCAN+rVV10": 7.1, "CCSD(T) on a cluster": 6.3, "HSE06-D3(BJ)": 7.2, "rev-vdW-DF2": 7.2, "RPBE": null, "ωB97M-V on a cluster": 6.1}, "spread_in_decades": 1.1}, {"celsius": 600, "log10_per_second": {"r²SCAN+rVV10": 8.3, "CCSD(T) on a cluster": 7.7, "HSE06-D3(BJ)": 8.4, "rev-vdW-DF2": 8.4, "RPBE": null, "ωB97M-V on a cluster": 7.5}, "spread_in_decades": 0.9}, {"celsius": 800, "log10_per_second": {"r²SCAN+rVV10": 9.1, "CCSD(T) on a cluster": 8.6, "HSE06-D3(BJ)": 9.1, "rev-vdW-DF2": 9.1, "RPBE": null, "ωB97M-V on a cluster": 8.4}, "spread_in_decades": 0.7}, {"celsius": 1000, "log10_per_second": {"r²SCAN+rVV10": 9.6, "CCSD(T) on a cluster": 9.2, "HSE06-D3(BJ)": 9.6, "rev-vdW-DF2": 9.6, "RPBE": null, "ωB97M-V on a cluster": 9.1}, "spread_in_decades": 0.5}]}]}, "notes": ["HSE06-D3(BJ)'s values, and those on a cluster that build on them, are less sure, since the program warned of the path's start (dispersion reference change)."], "states": {"about": "All of these are r²SCAN+rVV10's, unless a key names another method. An atom's number is its place in the cell, and a bonded neighbour is any atom within about 1.3 times the sum of the covalent radii, which at a saddle can be a mere contact. Energies count from the surface before the step, with any arriving gas far away. An imaginary wavenumber is from DFT's curvature along a direction that the optimiser's model gave, so its size is a lower limit. Stiff vibrations are the harmonic ones above 1300 cm⁻¹, of the atoms around the reacting bonds alone. Bader's charges are left out where their basins were doubtful, and on a slab with covalent bonds between like atoms, where their signs can mislead. Löwdin's are on another scale, and are too positive by the electrons that their orbitals miss, as their mean shows. A slab's gap and edges are those of the whole thin slab at its k-points, surface states and underside included, so they aren't the material's own. Those points omit Γ, so they can overstate even the slab's gap, and serve only to compare states. Where a molecule has no bound empty level, its LUMO is a state of its box. The dipole is the whole cell's, and is positive where its positive end is on top.", "in_order": [{"state": "the surface before the step", "is": "a minimum", "stiff_vibrations_per_cm": [2130, 2158], "bonded_neighbours_Å": {"Ge2": "Ge5 2.40, Si4 2.44, Si14 2.52", "Ge5": "Si3 2.38, Si17 2.38, Ge2 2.40"}, "loewdin_charges_e": {"Ge2": -0.13, "Ge5": 0.16, "mean of all atoms": 0.04}, "gap_eV": {"r²SCAN+rVV10": 1.15, "HSE06-D3(BJ)": 1.58}, "band_edges_from_the_vacuum_eV": {"r²SCAN+rVV10": {"highest_filled": -5.23, "lowest_empty": -4.08}, "HSE06-D3(BJ)": {"highest_filled": -5.43, "lowest_empty": -3.86}}, "dipole_e_Å": -0.05}, {"state": "the arriving gas", "is": "a molecule of Ge₂H₆", "lengths_Å": {"Ge83–Ge84": 2.4}, "stiff_vibrations_per_cm": [2136, 2141, 2145, 2146, 2155, 2156], "bonded_neighbours_Å": {"Ge83": "H90 1.52, H89 1.52, H88 1.52, Ge84 2.40", "Ge84": "H86 1.52, H87 1.52, H85 1.52, Ge83 2.40"}, "loewdin_charges_e": {"Ge83": 0.28, "Ge84": 0.28, "mean of all atoms": 0.04}, "homo_lumo_gap_eV": {"r²SCAN+rVV10": 6.99, "HSE06-D3(BJ)": 7.16}}, {"state": "the path's start", "is": "a minimum", "energy_eV": -0.46, "lengths_Å": {"Ge83–Ge5": 3.32, "Ge84–Ge2": 3.79, "Ge83–Ge84": 2.4}, "stiff_vibrations_per_cm": [1796, 2114, 2124, 2134, 2142, 2159, 2165, 2180], "bonded_neighbours_Å": {"Ge2": "Ge5 2.43, Si4 2.43, Si14 2.47", "Ge5": "Si3 2.39, Si17 2.39, Ge2 2.43", "Ge83": "H89 1.52, H88 1.52, H90 1.58, Ge84 2.40", "Ge84": "H87 1.52, H86 1.52, H85 1.53, Ge83 2.40"}, "loewdin_charges_e": {"Ge2": -0.2, "Ge5": 0.15, "Ge83": 0.33, "Ge84": 0.28, "mean of all atoms": 0.04}, "gap_eV": {"r²SCAN+rVV10": 1.41, "HSE06-D3(BJ)": 1.84}, "dipole_e_Å": 0.27}, {"state": "the saddle", "is": "a saddle", "energy_eV": 0.29, "lengths_Å": {"Ge83–Ge5": 2.77, "Ge84–Ge2": 2.69, "Ge83–Ge84": 2.64}, "angles_deg": {"Ge84–Ge83–Ge5": 93, "Ge83–Ge84–Ge2": 78}, "imaginary_wavenumber_per_cm": 152, "stiff_vibrations_per_cm": [1414, 1897, 2003, 2010, 2052, 2130, 2133, 2154], "bonded_neighbours_Å": {"Ge2": "Si4 2.40, Si14 2.43, Ge5 2.45, Ge84 2.69", "Ge5": "H90 1.68, Si3 2.38, Si17 2.39, Ge2 2.45, Ge83 2.77", "Ge83": "H88 1.54, H89 1.55, H90 1.82, Ge84 2.64, Ge5 2.77", "Ge84": "H87 1.53, H86 1.54, H85 1.57, Ge83 2.64, Ge2 2.69"}, "loewdin_charges_e": {"Ge2": -0.12, "Ge5": 0.09, "Ge83": 0.24, "Ge84": 0.3, "mean of all atoms": 0.04}, "gap_eV": {"r²SCAN+rVV10": 1.74, "HSE06-D3(BJ)": 2.14}, "dipole_e_Å": -0.04, "other_bonds_since_the_reactants": "Ge5–H90 formed"}, {"state": "the path's end", "is": "a minimum", "energy_eV": -0.53, "lengths_Å": {"Ge83–Ge5": 2.77, "Ge84–Ge2": 2.44, "Ge83–Ge84": 3.69}, "stiff_vibrations_per_cm": [1454, 1906, 1935, 2131, 2153, 2155, 2164, 2169], "bonded_neighbours_Å": {"Ge2": "Si4 2.38, Si14 2.41, Ge5 2.42, Ge84 2.44", "Ge5": "H90 1.65, Si3 2.37, Si17 2.40, Ge2 2.42, Ge83 2.77", "Ge83": "H89 1.57, H88 1.58, H90 1.82, Ge5 2.77", "Ge84": "H87 1.52, H86 1.52, H85 1.52, Ge2 2.44"}, "loewdin_charges_e": {"Ge2": -0.04, "Ge5": 0.1, "Ge83": 0.01, "Ge84": 0.28, "mean of all atoms": 0.04}, "gap_eV": {"r²SCAN+rVV10": 1.98, "HSE06-D3(BJ)": 2.42}, "dipole_e_Å": -0.15, "other_bonds_since_the_reactants": "Ge5–H90 formed"}]}, "structures": {"about": "Positions in Å of the reacting groups and the atoms that hold them, with the vacuum along +z. The slab is periodic in its plane, so two bonded atoms may be printed a cell apart. The minima and saddles are r²SCAN+rVV10's.", "the path's start": "Ge2 3.72 1.03 15.30; Si3 7.71 1.34 14.86; Si4 1.96 2.66 14.88; Ge5 5.59 2.42 14.61; Si14 3.86 0.05 13.04; Si17 5.75 4.12 12.94; Ge83 6.10 3.73 17.62; Ge84 5.04 1.89 18.75; H85 5.39 2.08 20.23; H86 3.53 1.96 18.58; H87 5.59 0.57 18.25; H88 5.62 5.10 18.09; H89 7.62 3.66 17.65; H90 5.73 3.72 16.08", "the saddle": "Ge2 3.82 1.21 15.10; Si3 7.77 1.33 14.89; Si4 1.96 2.71 14.89; Ge5 5.78 2.63 14.78; Si14 3.82 0.00 12.99; Si17 5.76 4.14 12.92; Ge83 5.30 3.04 17.47; Ge84 4.09 0.72 17.74; H85 4.02 1.31 19.19; H86 2.74 -0.03 17.72; H87 5.25 -0.26 17.75; H88 4.53 4.35 17.78; H89 6.64 3.22 18.23; H90 6.00 3.80 15.97", "the path's end": "Ge2 3.81 1.33 15.02; Si3 7.75 1.35 14.90; Si4 1.90 2.74 14.90; Ge5 5.80 2.71 14.87; Si14 3.84 -0.02 13.02; Si17 5.77 4.11 12.93; Ge83 5.99 3.32 17.57; Ge84 3.96 0.26 17.20; H85 3.27 1.18 18.20; H86 3.27 -1.10 17.22; H87 5.42 0.07 17.58; H88 5.16 4.66 17.70; H89 7.38 4.05 17.50; H90 5.90 4.01 15.88"}, "notes_on_the_results": {"doubts": ["At the path's end one of a fragment's own H atoms bridges to its site. The equation's product has no such bridge, and the way on to it wasn't calculated.", "By the path's end, Ge5–H90 formed too. The equation doesn't show that, and the energies include it."]}, "run_times": ["relaxations with the learned potential PET-MAD and D3(BJ) (82 atoms): 38 s on 8 vCPUs (Intel Xeon).", "search for the step's paths with the learned potential PET-MAD and D3(BJ) (90 atoms): 4,468 s on 16 vCPUs (AMD EPYC).", "r²SCAN+rVV10 relaxation in our DFT code, with the learned potential PET-MAD choosing the steps, 6 runs (82 to 90 atoms): 48 to 84 s each on 16 vCPUs (AMD EPYC).", "r²SCAN+rVV10 single point in our DFT code, with a search for lower electronic states, 9 runs (82 to 90 atoms): 78 to 150 s each on 16 vCPUs (AMD EPYC, Intel Xeon).", "r²SCAN+rVV10 relaxation of a molecule in our DFT code, with the learned potential PET-MAD choosing the steps (8 atoms): 21 s on 8 vCPUs (AMD EPYC).", "r²SCAN+rVV10 single point of a molecule in our DFT code, with a search for lower electronic states (8 atoms): 20 s on 8 vCPUs (AMD EPYC).", "r²SCAN+rVV10 search for saddles and their ends in our DFT code, with the learned potential PET-MAD choosing the steps (90 atoms): 552 s on 16 vCPUs (AMD EPYC).", "rev-vdW-DF2 single point of a molecule in our DFT code, with a search for lower electronic states (8 atoms): 14 s on 8 vCPUs (AMD EPYC).", "RPBE single point of a molecule in our DFT code, with a search for lower electronic states (8 atoms): 6 s on 8 vCPUs (AMD EPYC).", "HSE06-D3(BJ) single point of a molecule in our DFT code, with a search for lower electronic states (8 atoms): 18 s on 8 vCPUs (AMD EPYC).", "rev-vdW-DF2 single point in our DFT code, with a search for lower electronic states, 2 runs (82 to 90 atoms): 45 to 74 s each on 16 vCPUs (AMD EPYC).", "RPBE single point in our DFT code, with a search for lower electronic states, 2 runs (82 to 90 atoms): 50 to 51 s each on 16 vCPUs (AMD EPYC, Intel Xeon).", "HSE06-D3(BJ) single point in our DFT code, with a search for lower electronic states, 2 runs (82 to 90 atoms): 14 to 18 s each on one H200.", "rev-vdW-DF2 single points on 3 structures in our DFT code, with a search for lower electronic states (90 atoms): 179 s on 16 vCPUs (AMD EPYC).", "RPBE single points on 3 structures in our DFT code, with a search for lower electronic states (90 atoms): 140 s on 16 vCPUs (AMD EPYC).", "HSE06-D3(BJ) single points on 3 structures in our DFT code, with a search for lower electronic states (90 atoms): 51 s on one H200.", "r²SCAN+rVV10 force constants by finite differences in our DFT code, 4 runs (82 to 90 atoms): 629 to 829 s each on 16 vCPUs (AMD EPYC, Intel Xeon).", "r²SCAN+rVV10 force constants by finite differences in our DFT code (8 atoms): 106 s on 8 vCPUs (AMD EPYC).", "search for the lowest product with the learned potential PET-MAD and D3(BJ) (90 atoms): 224 s on 16 vCPUs (AMD EPYC).", "ωB97M-V single point in our DFT code, with a search for lower electronic states (90 atoms): 40 s on one H200.", "single points of a molecule or a capped cluster in HSE06-D3(BJ), ωB97M-V, r²SCAN+rVV10, in a triple-zeta basis, in our DFT code, 5 runs (8 to 26 atoms): 7 to 51 s each on 8 vCPUs (AMD EPYC).", "CCSD(T) of a molecule or a capped cluster in a triple-zeta basis, with MP2 in a quadruple-zeta one, in our DFT code (18 atoms): 68 s on 16 vCPUs (AMD EPYC).", "CCSD(T) of a molecule or a capped cluster in a triple-zeta basis, with MP2 in a quadruple-zeta one, in our DFT code (8 atoms): 20 s on 8 vCPUs (AMD EPYC).", "CCSD(T) of a molecule or a capped cluster in a triple-zeta basis, with MP2 in a quadruple-zeta one, in our DFT code, 3 runs (26 atoms): 150 to 232 s each on 32 vCPUs (AMD EPYC)."]}